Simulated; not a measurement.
{"formula": "Ti4Fe3Pd", "space_group": "P4/mmm", "property": "magnetic ground state among collinear orders", "method": {"name": "r²SCAN", "program": "dft", "known_error": "On metals of V to Ni other than oxides and halides in our tests, it told rightly whether a magnet has a net moment or is an antiferromagnet in 82 of 96, made strong magnets' net moments 14% too large on average, and gave moments to 13 of 22 that have no magnetic order. Its competing phases and elements may have used any of our builds. Put on one zero, their energies agreed within 0.13 meV per atom in nine of ten, but about one magnetic run in fifty ended in another state."}, "notes": ["The moments are spins alone, and a site's is that within a sphere whose radius is about 0.4 of its atom's shortest bond.", "A label such as Fe1 counts that element's sites, in the structure's order.", "Moments that are too large can reverse the polarisation's sign, as they do in iron.", "r²SCAN puts the magnetic metals Cr, Fe and Co too low in energy beside many of their compounds, so one that has been made can seem unstable, most of all where that element is among its competing phases.", "In our tests r²SCAN made most magnetic metals' net moments too large, a few by over half. A weak moment can be several times too large, and even a large one may not be real."], "caution": "Some of these results are doubtful; see the notes after them.", "structure": {"cell": {"a": 4.29, "c": 6.108}, "sites": [["Ti", "4i", 0, 0.5, 0.2385], ["Fe", "1a", 0, 0, 0], ["Fe", "1b", 0, 0, 0.5], ["Fe", "1c", 0.5, 0.5, 0], ["Pd", "1d", 0.5, 0.5, 0.5]], "relaxed_in": "r²SCAN", "starting_structure": "a calculated one from the Alexandria database"}, "values": {"magnetic_order": "ferrimagnetic", "kind_of_order_is_decided_in_this_method": true, "net_moment_μB_per_formula_unit": 1.49, "magnetisation_T": 0.15, "site_moments_μB": {"Ti": -0.7, "Fe1": 1.81, "Fe2": 2.04, "Fe3": 1.79, "Pd": 0.09}, "spin_polarisation_at_fermi_level_percent": -4, "list_of_orders": [{"order": "parallel spins on Fe1, Fe2 and Fe3 with Ti opposed", "energy_meV_per_magnetic_atom": 0}, {"order": "spins opposed in all of the Fe1–Ti pairs at 2.59 Å, all of the Fe3–Ti pairs at 2.59 Å, half of the Fe2–Ti pairs at 2.67 Å, none of the Fe1–Fe3 pairs at 3.03 Å and half of the Fe1–Fe2 pairs at 3.05 Å (0.3 to 0.6 μB on Ti)", "energy_meV_per_magnetic_atom": 60}, {"order": "spins opposed in all of the Fe1–Ti pairs at 2.59 Å, all of the Fe3–Ti pairs at 2.59 Å, none of the Fe2–Ti pairs at 2.67 Å, none of the Fe1–Fe3 pairs at 3.03 Å and all of the Fe1–Fe2 pairs at 3.05 Å (0.2 μB on Ti)", "energy_meV_per_magnetic_atom": 72}]}, "ground_state": {"method": "r²SCAN", "program": "dft", "energy_above_hull_meV_per_atom": 27}, "notes_on_the_results": {"notes": ["By their coarse meshes of k-points, the list's energies can be several meV off.", "The polarisation is averaged over about 0.1 eV, and is negative since it favours the minority spin.", "This is the lowest state found from 19 collinear starts. The list's distances and energies, per Fe, are from rougher runs with fewer k-points, on the structure relaxed from parallel spins. The list leaves out further states, from +89 up."]}}